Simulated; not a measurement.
{"formula": "TiTa", "space_group": "P4/mmm", "property": "orbital make-up of the electronic states", "method": {"name": "r²SCAN, with Löwdin's projections of the states", "program": "our DFT code", "known_error": "In our tests on 61 crystals, our DFT code and VASP agreed within 0.05 eV on a centre and 1 point on a share nine times in ten, but another choice of orbitals often changes a share by 10 to 60% of itself, and typically moves a centre by 0.1 eV, or by 0.3 for an early metal's d and 0.7 for a metal's p."}, "notes": ["Our DFT code projects the states on free atoms' orbitals, made orthogonal by Löwdin's method, and our own script averages over energy, so counts and shares are approximate.", "A shell's centre is the mean energy of the middle 80% of its filled states, over all its element's atoms, and its marks are the means around their 10% and 90% points. Its count includes its share of the bonds, so a formally empty shell has one too.", "Energies are from the Fermi level, and states are counted down to −17 eV. A shell may have gaps between its marks, so its centre is a mean and needn't be a level. Weight in a distant band can pull a mark far out, and the centre too.", "Densities of states are of both spins, and are converged to about 5%, except beside narrow peaks and in dips. Those at the Fermi level are averaged over about 0.1 eV, so beside a steep edge they take in its tail.", "The rest of the states lies in shells that aren't named, such as most elements' outer s, or in no orbital, as between the atoms. Most metals' empty p shells aren't projected on, so their neighbours' counts and shares take in part of that weight.", "These states are calculated without spin–orbit coupling, which would split Ta 5d.", "The remaining notes are on the crystal's structure and ground state.", "r²SCAN can give a metal moments that are too large, or that the real one lacks, and can choose the wrong order."], "caution": "The crystal's structure or ground state is in some doubt; see the notes after the results.", "structure": {"cell": {"a": 4.653, "c": 6.537}, "sites": [["Ti", "2e", 0, 0.5, 0.5], ["Ti", "2g", 0, 0, 0.2399], ["Ta", "2f", 0, 0.5, 0], ["Ta", "2h", 0.5, 0.5, 0.2498]], "relaxed_in": "r²SCAN", "starting_structure": "a calculated one from the Open Quantum Materials Database"}, "values": {"filled_shells": {"Ti 3d": {"electrons_per_atom": 2.9, "centre_eV": -1.13, "lower_mark_eV": -2.9, "upper_mark_eV": -0.2}, "Ta 5d": {"electrons_per_atom": 4.2, "centre_eV": -1.63, "lower_mark_eV": -3.3, "upper_mark_eV": -0.4}}, "states_at_the_fermi_level_per_eV_per_atom": 1.43, "mean_states_per_eV_per_atom_in_ranges_from_the_fermi_level": {"−1.5 to 0 eV": 1.51, "−0.3 to 0 eV": 1.54, "0 to 0.3 eV": 1.29, "0 to 1.5 eV": 0.91}, "shares_at_the_fermi_level_percent": {"Ti 3d": 49, "Ta 5d": 34, "the rest": 17}, "states_at_the_fermi_level_per_eV_per_atom_of_its_element": {"Ti 3d": 1.41, "Ta 5d": 0.96}}, "ground_state": {"method": "r²SCAN", "program": "our DFT code", "energy_above_hull_meV_per_atom": 79, "magnetic_order": "antiferromagnetic"}, "notes_on_the_results": {"notes": ["Within 1.5 eV of the Fermi level the density of states, per eV and atom and averaged over about 0.1 eV, is highest (2.08) at −0.60 eV. It stays above half of that from −1.33 to +0.78 eV. Within 1.5 eV of the Fermi level it is lowest (0.33) at the upper end of that range.", "The remaining notes are on the crystal's structure and ground state.", "Another structure of this formula, one from OQMD in space group P2_1/m, lies 22 meV per atom below the crystal."]}, "run_times": {"this_property": ["Our DFT code, r²SCAN single point with density of states (16 atoms, 192 k-points, 980-point k-mesh for the density of states, spin-polarised): 92 s on 16 vCPUs (Intel Xeon)."]}}